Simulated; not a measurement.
{"material": "amorphous Si₄₃La₂₄Nb₁₉Bi₁₄ oxide", "nominal_atomic_percent": {"Bi": 4.82, "La": 8.26, "Nb": 6.54, "O": 65.58, "Si": 14.8}, "how_its_cells_were_made": "The learned potential PET-MAD-S 1.6 cooled 6 melts of about 102 atoms (starting temperature 3700 to 4100 K) at 80 to 91 K/ps, with its pressure corrected to DFT's, to 45% of their starting temperature, and then to 300 K in a few ps. VASP, in r²SCAN+rVV10 without spin, then relaxed each glass's atoms and volume at 0 K. Springs kept the hot anions from pairing. So fast a quench leaves more disorder than a real glass has, and the composition may really crystallise or unmix.", "cell": "Number 3 of 6. One cell's values scatter about the glass's.", "atoms_in_the_cell": {"Bi": 5, "La": 8, "Nb": 7, "O": 67, "Si": 15}, "structure": {"method": "A learned potential's quench, last relaxed in r²SCAN+rVV10 by our DFT code.", "cubic_cell_side_angstrom": 11.332, "positions_angstrom": {"Bi": [[10.93, 10.72, 2.61], [7.53, 2.85, 7.47], [0.4, 3.16, 8.26], [4.83, 11.06, 10.91], [10.61, 5.23, 11.07]], "La": [[1.98, 2.15, 2.14], [1.9, 10.1, 5.92], [10.33, 0.93, 10.47], [9.9, 3.94, 3.94], [3.36, 3.84, 5.41], [7.93, 9.31, 0.4], [4.74, 4.98, 9.57], [4.37, 7.15, 3.34]], "Nb": [[7.24, 10.63, 8.38], [10.19, 8.8, 9.42], [10.18, 0.22, 6.83], [7.06, 5.78, 0.96], [2.43, 8.87, 9.24], [8.66, 5.96, 6.65], [8.34, 7.2, 3.44]], "O": [[5.03, 5.09, 4.31], [3.13, 3.53, 10.02], [4.07, 9.73, 4.56], [3.92, 5.54, 7.46], [6.64, 3.03, 3.86], [3.18, 7.92, 1.18], [6.05, 1.13, 7.73], [1.12, 9.46, 1.87], [8.43, 4.66, 11.03], [9.89, 6.92, 7.81], [7.64, 5.26, 4.87], [0.58, 8.16, 8.37], [2.85, 6.43, 5.3], [0.88, 6.79, 1.53], [7.88, 0.21, 9.77], [5.05, 6.29, 0.46], [8.33, 9.1, 8.98], [7.51, 5.08, 7.78], [4.04, 0.11, 6.5], [10.63, 3.35, 10.08], [1.22, 3.0, 4.54], [6.1, 9.84, 6.3], [7.45, 7.07, 11.17], [0.2, 0.89, 1.26], [9.75, 4.47, 6.31], [1.13, 8.27, 4.75], [4.13, 2.2, 3.44], [3.89, 1.02, 9.2], [6.19, 4.05, 0.44], [8.7, 5.64, 2.23], [9.48, 6.89, 4.85], [10.09, 1.86, 8.05], [6.52, 6.71, 2.54], [3.19, 9.89, 10.66], [0.75, 6.16, 6.57], [0.48, 5.54, 9.11], [10.3, 1.7, 5.11], [3.93, 7.49, 9.88], [5.92, 3.61, 6.22], [8.69, 11.3, 1.46], [0.6, 5.75, 3.99], [9.0, 8.48, 2.34], [8.96, 2.37, 2.62], [2.85, 5.36, 2.73], [3.03, 8.13, 7.39], [5.59, 10.12, 9.09], [1.21, 8.31, 10.74], [10.13, 9.9, 10.92], [1.17, 0.51, 3.9], [3.68, 2.59, 7.25], [8.31, 0.01, 6.86], [10.6, 10.61, 8.43], [6.69, 3.18, 9.45], [2.11, 10.34, 8.31], [1.3, 1.66, 9.59], [0.52, 4.19, 1.94], [0.98, 1.07, 6.51], [3.14, 1.38, 0.24], [5.48, 8.96, 0.44], [6.45, 1.25, 2.11], [8.08, 2.09, 0.18], [10.83, 10.33, 5.65], [5.84, 0.53, 4.56], [9.93, 7.31, 10.42], [6.92, 8.32, 4.32], [7.54, 7.64, 6.79], [5.08, 7.42, 5.89]], "Si": [[4.43, 1.25, 7.64], [2.81, 1.95, 10.09], [0.15, 6.63, 7.99], [6.33, 4.31, 4.82], [1.19, 6.76, 5.13], [8.06, 1.43, 1.72], [3.74, 6.9, 6.66], [4.43, 7.77, 0.08], [6.46, 8.3, 5.86], [7.41, 3.4, 10.88], [0.59, 1.59, 5.03], [1.29, 5.51, 2.49], [5.68, 1.76, 3.47], [1.55, 8.21, 0.99], [5.03, 10.72, 5.37]]}}, "density": {"method": "The volume that VASP's r²SCAN+rVV10 gave after the learned potential's quench.", "known_error": "It was 4% from the measured density (root mean square) in 45 oxide glasses and dense films.", "g_per_cm3": 4.91}, "thermal_conductivity": {"method": "Calculated by the harmonic theory of Allen and Feldman, in r²SCAN+rVV10 without spin, by our plane-wave PAW DFT code. That relaxed the cell's atoms again at its volume, to 0.003 eV/Å, and found its force constants by perturbation theory, at 500 eV and Γ. They were interpolated to 4×4×4 wavevectors, with the long-ranged forces of the Born charges. A mode's diffusivity sums its couplings to the others by the heat flux, and we gave that sum's delta function a Gaussian's standard deviation of 1.1 meV, which is four spacings of the lower half of the modes. The modes have Bose–Einstein statistics, and the structure is frozen at every temperature. Anharmonicity, the long free paths of sound waves, any electrons' heat and a film's interfaces are left out.", "known_error": "It usually reads low, and it failed its check on films. For about 55 bulk oxide glasses at room temperature, it gave a median 0.8 of the measured value, and 0.65 to 1.1 for eight in ten. About a quarter of those were measured as diffusivities, which we multiplied by our own heat capacities. For 19 oxide and nitride films the median was 0.8 too, but that range was 0.5 to 1.6, and it predicted the changes between one laboratory's films no better than assuming none. In–Zn and In–Ga–Zn oxides read 0.45 to 0.75, and no oxide of Hf or Zr could be checked. Other temperatures are nearly unchecked, and the cold values can be much lower still, as Si₃N₄'s was at 100 K.", "cautions": ["Some of these results are doubtful; see the notes after them."], "at_300_k_w_per_m_k": 0.628, "along_x_y_and_z_at_300_k_w_per_m_k": [0.589, 0.656, 0.639], "by_temperature_w_per_m_k": {"100 K": 0.347, "150 K": 0.459, "200 K": 0.535, "250 K": 0.589, "300 K": 0.628, "400 K": 0.68, "500 K": 0.711, "600 K": 0.731}, "notes_on_the_results": {"cautions": ["In this cell, some interpolated modes away from Γ are imaginary, and are left out."]}}, "dielectric_response": {"method": "Perturbation theory in r²SCAN+rVV10 by our DFT code, on a shifted 2×2×2 mesh, with the ions' part from the harmonic modes at Γ. One soft mode can dominate that part in a cell.", "known_error": "These weren't themselves checked against measurements. In 356 oxide cells both constants were a median 2% above those of a method in VASP, whose static constant erred by about 25% against measured oxides. That one was 1.6 to 1.8 times too high for five of nine films with much La or Zr, and only 0.4 to 0.6 of the four highest measured constants, those of Nb₂O₅, SrTa₂O₆, LaLuO₃ and a bismuth borate.", "electronic_dielectric_constant": 3.59, "static_dielectric_constant": 18.1, "mean_born_charges_e": {"Bi": 3.97, "La": 4.21, "Nb": 5.27, "O": -2.11, "Si": 3.37}}, "run_times": ["r²SCAN+rVV10 relaxation, perturbation theory with a field and Allen–Feldman sums in our DFT code (102 atoms): 604 s on 16 vCPUs (AMD EPYC)."]}